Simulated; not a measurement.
{"formula": "VP2O7", "space_group": "P2_1", "property": "surface energy and band edges", "of": {"face": "(0 1 1)", "terminations": ["O, with O at 0.86 Å and O at 0.94 Å beneath it as cut", "O, with O at 0.19 Å and P at 0.77 Å beneath it as cut"]}, "method": {"name": "r²SCAN+U (U = 1 eV on V) on a slab", "program": "dft"}, "notes": ["Those differ slightly, which adds to the error of any difference between the runs, and can by itself fail a check.", "The cut parts a slightly buckled plane of atoms, and a face that ends in the whole plane can have very different values.", "The cut breaks 4.0 V–O (1.88 to 1.94 Å) and 2.0 P–O (1.51 Å) bonds per nm², for the two new faces together.", "The slab's two sides differ, so its energy and stress are their means, and any pair of numbers is in the order of the terminations.", "With a U, the d or f electrons at a face may have several states, and no other was sought.", "The slab is bare and stoichiometric. A learned potential (PET-OMat) chose its cut.", "The remaining notes are on the crystal's structure and ground state.", "r²SCAN+U can choose the wrong magnetic order, or give one to a crystal that really has none.", "A U can give moments to a compound with one d electron that really has none, as it does the metal SrVO₃, and VO₂, whose ions really pair."], "caution": "Some of these results are doubtful; see the notes after them.", "structure": {"cell": {"a": 4.803, "b": 7.908, "c": 6.891, "beta": 105.98}, "sites": [["V", "2a", 0.2122, 0, 0.2263], ["P", "2a", 0.2335, 0.2689, 0.602], ["P", "2a", 0.3927, 0.6822, 0.0094], ["O", "2a", 0.0294, 0.8251, 0.3296], ["O", "2a", 0.1358, 0.1669, 0.4111], ["O", "2a", 0.1559, 0.5511, 0.9634], ["O", "2a", 0.2799, 0.8604, 0.0145], ["O", "2a", 0.4111, 0.1391, 0.7687], ["O", "2a", 0.4117, 0.1721, 0.1317], ["O", "2a", 0.4257, 0.4189, 0.5903]], "relaxed_in": "r²SCAN+U (U = 1 eV on V)", "starting_structure": "a measured one from the Crystallography Open Database", "slab": {"atoms": 80, "thickness_A": 20.3, "surface_cell": {"a": 4.8, "b": 10.49, "gamma": 100.4}}}, "values": {"mean_surface_energy_J_per_m2": null, "ionisation_energy_eV": null, "electron_affinity_eV": null}, "ground_state": {"method": "r²SCAN+U", "program": "dft", "energy_above_hull_meV_per_atom": 0, "magnetic_order": "ferromagnetic", "kind_of_order_is_decided_in_this_method": false}, "notes_on_the_results": {"notes": ["As cut, the slab has an electric field inside, from a polar cut or from charge that passes between its sides, and it wasn't relaxed. Another termination of this face needn't have one. Such a field tilts a slab's levels, and makes its energy depend on its thickness. So its figures are unreliable, and none is given as a value.", "The remaining notes are on the crystal's structure and ground state.", "The magnetic order is undecided, since the lowest states are too close to rank with confidence.", "The gap depends on the order: in r²SCAN+U and on the same k-points, another state, with opposed spins and no net moment, has a gap that is 0.26 eV wider."], "on_the_method": {"known_error": "None applies, since it gives no value."}}, "run_times": {"this_property": ["The learned potential PET-OMat, first guess at the structure, which DFT may not use (20 atoms): 10 s on 4 vCPUs (Intel Xeon).", "The learned potential PET-OMat, screening and relaxations of candidate slabs, 4 runs (at most 96 atoms): from 1.9 min (1 face) to 9.1 min (13 faces) on 16 vCPUs, summing to 15 min.", "r²SCAN+U relaxation in a fixed cell, 11 runs (spin-polarised): from 27 s (20 atoms, 54 k-points, 7 steps) to 8.4 min (100 atoms, 12 k-points, cell with vacuum, 8 steps) on 16 vCPUs (AMD EPYC), summing to 31 min.", "r²SCAN+U single point, 15 runs (spin-polarised): from 9 s (20 atoms, 54 k-points) to 3.7 min (100 atoms, 16 k-points, cell with vacuum) on 16 vCPUs (AMD EPYC), summing to 18 min.", "r²SCAN+U single point (20 atoms, 50 k-points, spin-polarised): 35 s on 4 vCPUs (AMD EPYC).", "r²SCAN+U single point (80 atoms, 72 k-points, spin-polarised, cell with vacuum): 12 min on 32 vCPUs (AMD EPYC).", "r²SCAN+U single point with band energies, 3 runs (spin-polarised, cell with vacuum): from 3.8 min (100 atoms, 9 k-points, bands at 20 k-points) to 6.8 min (100 atoms, 16 k-points, bands at 20 k-points) on 16 vCPUs (AMD EPYC), summing to 15 min.", "r²SCAN+U single point with band energies (20 atoms, 36 k-points, bands at 1 k-point, spin-polarised): 21 s on 4 vCPUs (AMD EPYC).", "HSE06 single point with band energies (20 atoms, 36 k-points, bands at 1 k-point, spin-polarised): 93 s on 16 vCPUs (AMD EPYC).", "HSE06 single point, 3 runs (spin-polarised, cell with vacuum): from 75 min (60 atoms, 4 k-points) to 2.8 h (60 atoms, 9 k-points) on 16 vCPUs (AMD EPYC), summing to 5.7 h.", "r²SCAN+U single point, with its SCF unconverged (80 atoms, 10 k-points, spin-polarised, cell with vacuum): 14 min on 16 vCPUs (AMD EPYC).", "r²SCAN+U single point (80 atoms, 10 k-points, spin-polarised, cell with vacuum): 27 min on 32 vCPUs (AMD EPYC).", "Together these used 137 vCPU-hours.", "These runs were for 4 cuts of its faces together."]}}